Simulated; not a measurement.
{"material": "Ta(110) on YAlO₃(100) (orthorhombic perovskite structure)", "family": "metal films on oxides and halides", "design": {"metal": "Ta(110)", "substrate": "YAlO3(100)"}, "interface": "Ta(110) on YAlO₃(100) (orthorhombic perovskite structure)", "metal_structure": "bcc", "model": "A clean film on a clean face, at 0 K. It is strained to a common cell with at least six of its atoms to a layer, and never to a smaller one or a multiple of that, even where the two lattices match, so it usually meets the face at many different sites. The work of adhesion is the work to part them, or twice the metal's surface energy if that is less. The contact angle follows from it by the Young–Dupré equation.", "method": "r²SCAN+rVV10 with PAW at 450 eV, in the DFT code. The learned potential PET-MAD searched for the face's reconstruction and the film's placing, and DFT relaxed the lowest that it found, with the ceramic's lower half held and the film's outer layers rigid. There is no dipole correction. Each material's crystal and surface energy, and an insulator's band edges, were calculated once beforehand, and aren't among this design's timed runs.", "check_against_measurements": {"summary": "The work of adhesion was compared with published wetting, mostly read at second hand (Harding 1970, Ogino 1973, Li 1992, Gladkikh 2015, and others). Nearly all is of liquid drops, whose works were divided by 0.78, the median ratio of the liquids' measured tensions to the calculated surface energies. On 46 pairs, changes were 0.73 J/m² off, against 0.84 for predicting none, but changes of substrate alone were no better than predicting none, and Fe, Co and Ni on silica came out about 1 J/m² too low. So the least change is supported only for a change of metal. A single contact angle, fitted to all pairs, does better, at 0.60. Pairs that reacted in the laboratory were left out, though some are allowed here, such as Ti on MgO. The angle was not scored, and the height and the barrier are unchecked. Three pairs that were found later, on Y₂O₃ and BaTiO₃, were missed by 0.4 to 0.6 J/m², and leave those figures nearly as they are. Only 16 of the listed crystals were compared, so the rest are unchecked, as are films of Sb, Bi and compounds.", "properties": {"work of adhesion": {"bar": "missed, with an error in a change of 0.73 J/m² where at most 0.45 was allowed, and 73% of signs right where 80% were needed", "least_change_taken_as_resolved": "0.8 J/m²"}}, "failed": {"a work of adhesion's change between two substrates": "an error in a change of 0.68 J/m², against a bar of 0.45 and 0.60 for predicting no change"}}, "work_of_adhesion_J_per_m2": 1.95, "work_to_part_J_per_m2": 1.95, "work_to_part_before_sides_relax_J_per_m2": 2.68, "work_to_part_by_PET_MAD_J_per_m2": 1.64, "contact_angle_degrees": 109, "metal_surface_energy_J_per_m2": 2.86, "ceramic_surface_energy_mean_of_both_faces_J_per_m2": 1.93, "first_layer_above_highest_ceramic_atom_angstrom": 1.89, "first_layer_to_nearest_ceramic_atom": {"Ta–O": {"least_angstrom": 1.99, "mean_angstrom": 2.77}, "Ta–Y": {"least_angstrom": 3.16, "mean_angstrom": 3.47}, "Ta–Al": {"least_angstrom": 3.31, "mean_angstrom": 3.54}}, "in_the_top_angstrom_of_a_cell_of_the_bare_face": "4 O, 1 Y and 2 Al", "area_angstrom2": 76.1, "film_principal_strains": [0.0551, -0.0607], "angle_as_laid_between_film_shortest_in_plane_bond_and_face_shortest_repeat_degrees": 15.9, "k_mesh": [3, 3, 1], "electron_barrier_with_HSE06_edges_eV": 2.89, "ceramic_HSE06_gap_on_its_mesh_eV": 7.38, "barrier_range_over_the_middle_atoms_eV": 0.23, "barrier_definition": "The bulk's HSE06 conduction edge, lined up on the electrostatic potential at the slab's middle atoms, less the slab's r²SCAN+rVV10 Fermi level. The range is the span of those atoms' line-ups. That span is between single sites of a thin, relaxed slab, and isn't the mean's error. In 173 test designs the innermost atoms alone moved the mean by at most about 0.25 eV.", "bulk_HSE06_and_r2SCAN_edges_seconds_on_16_CPUs": 37, "crystals": ["YAlO₃ is indexed in Pnma, with a = 5.310 Å, b = 7.362 Å, c = 5.168 Å, as DFT relaxed it. It started from the Materials Project's entry mp-3792, which PET-MAD relaxed first."], "structure_relaxed_by_PET_MAD": {"cell_angstrom": [[-7.362, 5.168, 0.0], [-7.362, -5.168, 0.0], [0.0, 0.0, 29.919]], "elements": ["O", "O", "O", "O", "Y", "Y", "O", "O", "Al", "Al", "Al", "Al", "O", "O", "Y", "Y", "O", "O", "O", "O", "O", "O", "O", "O", "Y", "Y", "O", "O", "Al", "Al", "Al", "Al", "O", "O", "Y", "Y", "O", "O", "O", "O", "O", "O", "O", "O", "Y", "Y", "O", "O", "Al", "Al", "Al", "Al", "O", "O", "Y", "Y", "O", "O", "O", "O", "O", "O", "O", "O", "Y", "Y", "O", "O", "Al", "Al", "Al", "Al", "O", "O", "Y", "Y", "O", "O", "O", "O", "Ta", "Ta", "Ta", "Ta", "Ta", "Ta", "Ta", "Ta", "Ta", "Ta", "Ta", "Ta", "Ta", "Ta", "Ta", "Ta", "Ta", "Ta", "Ta", "Ta", "Ta", "Ta", "Ta", "Ta", "Ta", "Ta", "Ta", "Ta", "Ta", "Ta", "Ta", "Ta", "Ta", "Ta", "Ta", "Ta", "Ta", "Ta", "Ta", "Ta"], "positions_angstrom": [[-7.246, 1.644, 5.5], [-7.246, -3.524, 5.5], [-3.8, 1.644, 5.5], [-11.162, 1.644, 5.5], [-9.204, -2.726, 6.146], [-9.204, 2.442, 6.146], [-12.885, -0.428, 6.19], [-5.522, -0.428, 6.19], [-7.26, -5.041, 6.499], [-7.26, 0.127, 6.499], [-3.785, 0.127, 6.499], [-11.147, 0.127, 6.499], [-1.841, 0.217, 6.425], [-9.203, 0.217, 6.425], [-5.522, 2.555, 6.552], [-5.522, -2.613, 6.552], [-10.752, -1.499, 7.439], [-3.39, -1.499, 7.439], [-7.655, -1.499, 7.439], [-7.655, 3.669, 7.439], [-4.002, 1.036, 8.054], [-11.364, 1.036, 8.054], [-7.042, 1.036, 8.054], [-7.042, -4.132, 8.054], [-9.203, -0.115, 8.748], [-1.841, -0.115, 8.748], [-5.522, 3.032, 8.93], [-5.522, -2.137, 8.93], [-7.33, -2.571, 9.038], [-7.33, 2.597, 9.038], [-3.714, 2.597, 9.038], [-3.714, -2.571, 9.038], [-9.203, -2.997, 9.087], [-9.203, 2.172, 9.087], [-5.522, 0.053, 9.427], [-12.884, 0.053, 9.427], [-7.685, -1.067, 10.169], [-7.685, 4.102, 10.169], [-10.72, -1.067, 10.169], [-3.358, -1.067, 10.169], [-7.048, 1.526, 10.682], [-7.053, -3.643, 10.686], [-4.005, 1.522, 10.679], [-11.343, 1.53, 10.682], [-9.205, -2.531, 11.365], [-9.203, 2.636, 11.39], [-12.883, -0.386, 11.709], [-5.524, -0.432, 11.717], [-0.032, -0.004, 11.759], [-7.391, -0.014, 11.751], [-3.657, 0.002, 11.756], [-11.003, -0.015, 11.758], [-1.847, 0.439, 11.872], [-9.192, 0.432, 11.871], [-5.524, 2.536, 12.034], [-5.515, -2.675, 12.036], [-10.69, -1.586, 12.797], [-3.331, -1.527, 12.866], [-7.72, -1.593, 12.813], [-7.71, 3.637, 12.842], [-3.954, 1.049, 13.396], [-11.27, 1.065, 13.375], [-7.075, 1.073, 13.382], [-7.151, -4.142, 13.432], [-9.197, 0.016, 14.158], [-1.833, -0.101, 14.132], [-5.528, 2.97, 14.26], [-5.507, -2.32, 14.263], [-7.451, -2.603, 14.422], [-7.364, 2.627, 14.447], [-11.032, -2.573, 14.416], [-3.607, -2.571, 14.456], [-9.279, -3.136, 14.868], [-9.153, 2.18, 14.661], [-5.545, -0.098, 14.541], [-12.832, 0.051, 14.681], [-7.568, -1.004, 15.25], [-7.558, 4.138, 15.538], [-10.824, -0.972, 15.264], [-3.433, -1.034, 15.517], [-20.078, 1.538, 17.458], [-16.514, -1.021, 17.26], [-17.034, 1.647, 17.191], [-18.086, 4.111, 17.258], [-13.722, -1.064, 17.416], [-14.18, 1.608, 17.62], [-14.867, 4.204, 17.239], [-11.406, 1.469, 17.603], [-19.3, -1.065, 17.371], [-15.818, -3.659, 17.499], [-21.247, 0.281, 19.728], [-17.578, -2.312, 19.708], [-18.294, 0.284, 19.654], [-19.061, 2.812, 19.72], [-14.653, -2.343, 19.696], [-15.401, 0.253, 19.694], [-16.115, 2.835, 19.676], [-12.448, 0.232, 19.759], [-13.153, 2.86, 19.77], [-9.478, 0.252, 19.723], [-20.163, 1.55, 22.089], [-16.482, -1.034, 22.089], [-17.218, 1.55, 22.089], [-17.954, 4.134, 22.089], [-13.537, -1.034, 22.089], [-14.273, 1.55, 22.089], [-15.01, 4.134, 22.089], [-11.328, 1.55, 22.089], [-19.427, -1.034, 22.089], [-15.746, -3.618, 22.089], [-21.267, 0.258, 24.419], [-17.586, -2.326, 24.419], [-18.322, 0.258, 24.419], [-19.059, 2.842, 24.419], [-14.642, -2.326, 24.419], [-15.378, 0.258, 24.419], [-16.114, 2.842, 24.419], [-12.433, 0.258, 24.419], [-13.169, 2.842, 24.419], [-9.488, 0.258, 24.419]]}, "structure_relaxed_by_DFT": {"cell_angstrom": [[-7.362, 5.168, 0.0], [-7.362, -5.168, 0.0], [0.0, 0.0, 29.919]], "elements": ["O", "O", "O", "O", "Y", "Y", "O", "O", "Al", "Al", "Al", "Al", "O", "O", "Y", "Y", "O", "O", "O", "O", "O", "O", "O", "O", "Y", "Y", "O", "O", "Al", "Al", "Al", "Al", "O", "O", "Y", "Y", "O", "O", "O", "O", "O", "O", "O", "O", "Y", "Y", "O", "O", "Al", "Al", "Al", "Al", "O", "O", "Y", "Y", "O", "O", "O", "O", "O", "O", "O", "O", "Y", "Y", "O", "O", "Al", "Al", "Al", "Al", "O", "O", "Y", "Y", "O", "O", "O", "O", "Ta", "Ta", "Ta", "Ta", "Ta", "Ta", "Ta", "Ta", "Ta", "Ta", "Ta", "Ta", "Ta", "Ta", "Ta", "Ta", "Ta", "Ta", "Ta", "Ta", "Ta", "Ta", "Ta", "Ta", "Ta", "Ta", "Ta", "Ta", "Ta", "Ta", "Ta", "Ta", "Ta", "Ta", "Ta", "Ta", "Ta", "Ta", "Ta", "Ta"], "positions_angstrom": [[-7.246, 1.644, 5.5], [-7.246, -3.524, 5.5], [-3.8, 1.644, 5.5], [-11.162, 1.644, 5.5], [-9.204, -2.726, 6.146], [-9.204, 2.442, 6.146], [-12.885, -0.428, 6.19], [-5.522, -0.428, 6.19], [-7.26, -5.041, 6.499], [-7.26, 0.127, 6.499], [-3.785, 0.127, 6.499], [-11.147, 0.127, 6.499], [-1.841, 0.217, 6.425], [-9.203, 0.217, 6.425], [-5.522, 2.555, 6.552], [-5.522, -2.613, 6.552], [-10.752, -1.499, 7.439], [-3.39, -1.499, 7.439], [-7.655, -1.499, 7.439], [-7.655, 3.669, 7.439], [-4.002, 1.036, 8.054], [-11.364, 1.036, 8.054], [-7.042, 1.036, 8.054], [-7.042, -4.132, 8.054], [-9.203, -0.115, 8.748], [-1.841, -0.115, 8.748], [-5.522, 3.032, 8.93], [-5.522, -2.137, 8.93], [-7.33, -2.571, 9.038], [-7.33, 2.597, 9.038], [-3.714, 2.597, 9.038], [-3.714, -2.571, 9.038], [-9.203, -2.997, 9.087], [-9.203, 2.172, 9.087], [-5.522, 0.053, 9.427], [-12.884, 0.053, 9.427], [-7.685, -1.067, 10.169], [-7.685, 4.102, 10.169], [-10.72, -1.067, 10.169], [-3.358, -1.067, 10.169], [-7.055, 1.532, 10.664], [-7.045, -3.64, 10.668], [-3.995, 1.528, 10.663], [-11.346, 1.532, 10.665], [-9.208, -2.542, 11.405], [-9.198, 2.648, 11.414], [-12.886, -0.403, 11.669], [-5.514, -0.415, 11.658], [-0.02, 0.004, 11.757], [-7.382, -0.003, 11.741], [-3.659, 0.003, 11.761], [-11.016, -0.004, 11.737], [-1.838, 0.422, 11.856], [-9.2, 0.439, 11.856], [-5.532, 2.52, 12.025], [-5.501, -2.643, 12.026], [-10.752, -1.548, 12.748], [-3.337, -1.52, 12.848], [-7.662, -1.549, 12.742], [-7.686, 3.65, 12.836], [-4.0, 1.024, 13.36], [-11.309, 1.056, 13.368], [-7.071, 1.05, 13.361], [-7.05, -4.14, 13.38], [-9.208, 0.004, 14.153], [-1.829, -0.052, 14.181], [-5.528, 2.93, 14.258], [-5.506, -2.24, 14.251], [-7.447, -2.555, 14.263], [-7.398, 2.618, 14.397], [-10.98, -2.574, 14.288], [-3.609, -2.55, 14.407], [-9.212, -3.043, 14.343], [-9.174, 2.173, 14.532], [-5.556, -0.028, 14.653], [-12.829, -0.023, 14.629], [-7.596, -1.067, 15.277], [-7.57, 4.092, 15.542], [-10.812, -1.065, 15.276], [-3.432, -1.107, 15.574], [-20.266, 1.377, 17.569], [-16.546, -1.121, 17.309], [-17.304, 1.494, 17.576], [-18.093, 4.026, 17.268], [-13.782, -1.203, 17.4], [-14.388, 1.439, 17.652], [-15.005, 4.046, 17.263], [-11.56, 1.294, 17.611], [-19.355, -1.223, 17.424], [-15.902, -3.803, 17.552], [-21.349, 0.132, 19.795], [-17.693, -2.462, 19.769], [-18.4, 0.134, 19.792], [-19.173, 2.669, 19.784], [-14.773, -2.495, 19.775], [-15.489, 0.11, 19.803], [-16.22, 2.708, 19.798], [-12.553, 0.089, 19.818], [-13.266, 2.7, 19.825], [-9.57, 0.13, 19.8], [-20.266, 1.407, 22.139], [-16.585, -1.177, 22.139], [-17.322, 1.407, 22.139], [-18.058, 3.991, 22.139], [-13.64, -1.177, 22.139], [-14.377, 1.407, 22.139], [-15.113, 3.991, 22.139], [-11.432, 1.407, 22.139], [-19.53, -1.177, 22.139], [-15.849, -3.761, 22.139], [-21.371, 0.115, 24.469], [-17.69, -2.469, 24.469], [-18.426, 0.115, 24.469], [-19.162, 2.699, 24.469], [-14.745, -2.469, 24.469], [-15.481, 0.115, 24.469], [-16.217, 2.699, 24.469], [-12.536, 0.115, 24.469], [-13.272, 2.699, 24.469], [-9.591, 0.115, 24.469]]}, "notes_on_the_results": {"warnings": ["The ceramic's highest atom, from which the height is taken, is one O that stands 0.26 Å higher than the top of the bare face. It needn't have risen alone."]}, "run_times": ["search of a film's placings with PET-MAD (120 atoms): 89 s on 16 vCPUs (AMD EPYC).", "r²SCAN+rVV10 relaxation of a slab, 5 runs (40 to 120 atoms): 34 to 545 s each on 16 vCPUs (AMD EPYC).", "r²SCAN+rVV10 levels of a slab (120 atoms): 60 s on 16 vCPUs (AMD EPYC)."]}